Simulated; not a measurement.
{"material": "amorphous Hf₇₂Si₂₈ oxynitride with 11% N", "family": "amorphous high-κ oxides", "design": {"base": "Hf", "second": "Si", "second_percent": 28, "third": null, "third_percent": 0, "fourth": null, "fourth_percent": 0, "nitrogen": 11}, "nominal_atomic_percent": {"Hf": 24.86, "N": 7.2, "O": 58.27, "Si": 9.67}, "method": "The learned potential PET-MAD-S 1.6 cooled 6 melts of about 100 atoms (starting temperature 4100 to 4500 K) at 91 to 99 K/ps, with its pressure corrected to DFT's, to 45% of their starting temperature, and then to 300 K in a few ps. r²SCAN+rVV10 then relaxed each glass's atoms and volume at 0 K. Springs kept the hot anions from pairing. So fast a quench leaves more disorder than a real glass has, and the composition may really crystallise or unmix. VASP then calculated the cells in r²SCAN+rVV10 at one k-point, without spin. A cell counts as relaxed if no force is over 0.15 eV/Å. A learned potential proposes how the ions follow a strain or a field, and directions in which it slides are pinned. That can leave one cell's modulus a fifth too high. The moduli are Voigt's averages, an upper bound. Neighbours are counted within 1.32 times the cation's usual distance to its three nearest anions, and their means are over the cations. The mean bond length averages each kind of bond's median. The formation energy is from the elements' crystals and molecules, whose runs had their own cutoff and k-meshes, with no correction. The electrons' responses are plain r²SCAN's. The spectrum is of independent electrons on a finer mesh, with the empty bands raised by HSE06's shift. Tauc's line is fitted where α is 30,000 to 200,000 per cm, and no gap is given where it ends well below the cells' lowest transitions. The index is at 633 nm, from ε∞ in a finite field, with that spectrum's dispersion.", "check_against_measurements": {"summary": "Against measurements on dense films and bulk glasses of oxides and oxynitrides, this method's mean error, and its root-mean-square error in a change, were: density 1% low and 5% (45 cases); Young's modulus 18% low and 21% (29 cases); index 1% high and 3% (34 cases); dielectric constant κ 3% low and 37% (76 cases); Tauc gap 13% low and 23% (31 cases, and 1 with no value). Over amorphous materials of all sorts, they were 1% high and 2% for 50 bond lengths, and 1% high and 13% for 53 coordination numbers. No formation energy or thermal conductivity was compared.", "properties": {"density": {"bar": "met", "least_change_taken_as_resolved": "12%"}, "Young's modulus": {"bar": "missed, with an error in a change of 21% (23% among films), against a bar of 11% and 64% for predicting no change", "least_change_taken_as_resolved": "26%"}, "refractive index": {"bar": "missed, with an error in a change of 4.1% among films, against a bar of 3.5% and 19% for predicting no change", "least_change_taken_as_resolved": "7%"}, "dielectric constant κ": {"bar": "missed, with an error in a change of 37% (45% among films), against a bar of 15% and 90% for predicting no change", "least_change_taken_as_resolved": "57%"}, "Tauc gap": {"bar": "missed, with an error in a change of 23%, against a bar of 9% and 39% for predicting no change", "least_change_taken_as_resolved": "26%"}, "mean bond length": {"bar": "missed, with an error in a change of 2.7% among films, against a bar of 2% and 22% for predicting no change", "least_change_taken_as_resolved": "4%"}, "mean coordination number": {"bar": "missed, with an error in a change of 13% (15% among films), against a bar of 10% and 69% for predicting no change", "least_change_taken_as_resolved": "17%"}}}, "density_g_per_cm3": {"mean": 7.625, "standard_error": 0.058, "cells": 6}, "youngs_modulus_gpa": {"mean": 140.364, "standard_error": 6.174, "cells": 6}, "refractive_index": {"mean": 2.007, "standard_error": 0.014, "cells": 4}, "static_dielectric_constant": {"mean": 13.852, "standard_error": 0.4, "cells": 4}, "tauc_gap_ev": {"mean": 4.521, "standard_error": 0.145, "cells": 4}, "mean_coordination": {"mean": 5.62, "standard_error": 0.035, "cells": 6}, "mean_bond_length_angstrom": {"mean": 2.021, "standard_error": 0.005, "cells": 6}, "formation_energy_ev_per_atom": {"mean": -3.256, "standard_error": 0.012, "cells": 6}, "reuss_lower_bound_on_youngs_modulus_gpa": 125.121, "neighbours": {"Hf": {"N": {"number": 0.787, "median_distance_angstrom": 2.153}, "O": {"number": 5.447, "median_distance_angstrom": 2.108}}, "N": {"Hf": {"number": 2.682, "median_distance_angstrom": 2.153}, "Si": {"number": 0.864, "median_distance_angstrom": 1.702}}, "O": {"Hf": {"number": 2.334, "median_distance_angstrom": 2.108}, "Si": {"number": 0.56, "median_distance_angstrom": 1.639}}, "Si": {"N": {"number": 0.655, "median_distance_angstrom": 1.702}, "O": {"number": 3.379, "median_distance_angstrom": 1.639}}}, "spectrum": {"note": "Near and below the gap it includes the defect states that so fast a quench leaves.", "photon_energy_ev": [3.5, 4.0, 4.5, 5.0, 5.5, 6.0, 6.5, 7.0, 7.5], "epsilon_2": [0.0, 0.0, 0.022, 0.145, 0.622, 1.167, 1.906, 2.915, 3.786]}, "notes_on_the_results": {"remarks": ["HSE06's highest filled and lowest empty levels at Γ, which may be a defect's, lie 4.49, 4.73, 4.97, 4.50 eV apart in the cells. It puts the six levels on each side of the gap 0.98 eV further apart, on average, than r²SCAN does.", "Tauc's line is fitted to the cells' mean r²SCAN spectrum of independent electrons, raised by that much, where α is 30,000 to 200,000 cm⁻¹. α first reaches 10,000 cm⁻¹ at 4.95 eV and 100,000 cm⁻¹ at 5.70 eV.", "The cells' own indices are 2.027, 2.000, 2.030, 1.971, and those cells' mean density is 7.596 g/cm³."]}, "run_times": ["melt and quench on the learned potential PET-MAD-S 1.6 (with VASP's single points, to correct its pressure), 6 runs (96 to 104 atoms): 7,064 to 12,936 s each on 4 vCPUs (AMD EPYC).", "r²SCAN+rVV10 relaxation in VASP, 6 runs (96 to 104 atoms): 384 to 707 s each on 16 vCPUs (AMD EPYC, Intel Xeon).", "r²SCAN response to a field in VASP, 4 runs (96 to 104 atoms): 875 to 1,916 s each on 16 vCPUs (AMD EPYC, Intel Xeon).", "r²SCAN+rVV10 force constants in VASP, 4 runs (96 to 104 atoms): 448 to 740 s each on 16 vCPUs (AMD EPYC).", "r²SCAN+rVV10 elastic constants in VASP, 6 runs (96 to 104 atoms): 861 to 1,071 s each on 16 vCPUs (AMD EPYC, Intel Xeon).", "HSE06 levels in VASP, 4 runs (96 to 104 atoms): 125 to 291 s each on 16 vCPUs (AMD EPYC, Intel Xeon).", "r²SCAN optical spectrum in VASP, 4 runs (96 to 104 atoms): 580 to 1,079 s each on 16 vCPUs (AMD EPYC, Intel Xeon)."]}